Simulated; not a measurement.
{"fragment": "HCl", "formula": "HCl", "covered_by": "O*, 18 in the cell, or 14.5 a nm²", "face": "tetragonal MoSi₂(112)", "about": "Part of a network of reactions for the thermal atomic layer deposition of MoSi2 on itself. The slab was cut from the crystal at rev-vdW-DF2's lattice (a = 3.215, c = 7.867 Å), and is 8.3 Å thick, with its lowest 57% of atoms held and Si outermost. In rev-vdW-DF2 it had the lowest surface energy of 19 endings of 9 low-index faces that aren't polar, each in its smallest cell, at chemical potentials midway between those of the film's equilibria with its two neighbouring solids. In rev-vdW-DF2's tests of this slab with Cl, CO and an adatom, a finer k-mesh than the energies' moved an energy of adsorption by up to 0.02 eV (1.8%), a wider cell (where the site was the same) by 0.03 eV (2.3%), and more held layers by 0.09 eV (7.4%), where the percentages are of those energies' mean size. Its outer atoms shift off their symmetric places, in patterns that lie within 0.02 eV a cell of one another. The film is taken to be this form of the crystal, though it may grow in another, or be amorphous.", "method": "Plane-wave PAW DFT in our DFT code. rev-vdW-DF2 made the structures and vibrations, from starts that learned potentials proposed, and r²SCAN+rVV10, optB88-vdW and RPBE are single points on those structures. optB88-vdW is close kin to rev-vdW-DF2, so their agreement shows little. RPBE has no dispersion, so it binds large fragments too weakly, to the slab and to each other. A star marks what is adsorbed. Energies are electronic, with no zero-point energy unless they say so. PET-MAD ran with D3 dispersion. The slab is Mo24Si60, with its lowest 48 atoms held, in a cell of 1.24 nm² by 25 Å, with a dipole correction. Its k-mesh is 2×2 shifted for structures and 3×3 for energies, which are extrapolated from a Gaussian smearing of 0.2 eV. Each energy had a search for lower electronic states. rev-vdW-DF2's also tested for a magnet, and the other methods have spin only where it found one. In a bond or a structure the slab's atoms are marked (s) and the layer's (l), and z is from the slab's highest atom under the layer alone. Atoms count as bonded within 1.22 times the sum of their covalent radii plus 0.1 Å, and hollows of different stacking aren't told apart. Wavenumbers are with the slab held still, so by the reduced mass the stretch of a bond to one of its atoms is too low, by up to about half where that atom is much the lighter. The layer is held still too, so the stretch of a heavy atom's bond to one of its light atoms can be several times too low. The layer's copies are spectators, and whatever the equation names is added to them. Every structure has that same count, which stay whole on the slab but are arranged anew, and its energy is taken against the layer alone, as its own search arranged it, which needn't be the lowest way. What is added can squeeze the spectators into the rest of a small cell, which can cost more than on a wide face at this coverage. Only a metal atom that is added, bare or in a complex, may bond to spectators, and not if one of its ligands is their like. Any other bond to one counts as another species, and so as another step. Whether such a layer would form, or last at a process's temperature, isn't tested here.", "the_layer_alone_in_rev-vdW-DF2": {"copies_by_their_bonds": {"O to 2 Si": 11, "O to 1 Mo and 2 Si": 6, "O to 1 Mo and 1 Si": 1}, "it_rebuilds_the_face": "It moves atoms of the slab by up to about 1.6 Å."}, "known_errors": ["Against 9 binding energies of H, O and small molecules on Ru, Rh and Ir, derived from measurements, the mean absolute error was 0.33 eV (29% of the mean size) in rev-vdW-DF2, 0.49 (43%) in r²SCAN+rVV10, 0.33 (29%) in optB88-vdW and 0.29 (25%) in RPBE. In rev-vdW-DF2, all of them were too strong. RPBE's error is mostly that of NH₃ and two alkanes, which it binds too weakly or not at all. In rev-vdW-DF2, 7 differences between them of over 0.2 eV (0.61 on average) were 25% off, and 100% had the right sign. So rev-vdW-DF2 missed our pass mark (0.2 eV and 25%, with differences under 50% off and 85% right in sign). Trends between faces are barely tested. No measured case had a halogen, a precursor or a large ligand, or was on Mo or a compound.", "That check is of clean faces. Among spectators only two values were checked, water's binding among O on Ru and CO's barrier to burning among O on Rh (with 0.44 of a layer, against the measured 0.5), and the mean absolute error was 0.18 eV (20% of the mean size) in rev-vdW-DF2, 0.33 (37%) in r²SCAN+rVV10, 0.18 (21%) in optB88-vdW and 0.27 (30%) in RPBE. These are too few for a pass.", "A lower arrangement may exist. A fragment that is no step's reactant has seldom had such a start.", "Of 161 random states and tops on covered faces, a search twice as long from another seed found one lower by over 0.1 eV for 29 (18%), by 1.12 eV at most, and only a higher one for 25. It found one for 1 of the 2 that had none.", "In 14 random cases with no spin in the narrower cells, VASP's r²SCAN+rVV10 gave the saddles' heights over their two ends within 0.008 eV of this program's on average (1.0% of their mean size), and 0.04 eV at worst."], "search": "The learned potential PET-MAD relaxed 56 starts, and then 32 changes to the lowest. Some were set aside, as it bonded to a spectator (16 starts); it broke up (14 starts); one of the slab's atoms left its site (3 starts). Another learned potential relaxed the lowest again. DFT relaxed 5 of the proposed structures.", "reaction": "HCl(g) → HCl*", "its_energy_eV": {"covered": {"rev-vdW-DF2": -0.29, "r²SCAN+rVV10": -0.32, "optB88-vdW": -0.35, "RPBE": 0.03, "range": "0.38 eV, 154% of their mean size (0.06 eV without RPBE)", "signs": "too near zero to tell"}, "clean": {"rev-vdW-DF2": -0.27, "r²SCAN+rVV10": -0.29, "optB88-vdW": -0.3, "RPBE": 0.01}}, "rise_from_the_clean_face_eV": {"rev-vdW-DF2": -0.02, "r²SCAN+rVV10": -0.03, "optB88-vdW": -0.04, "RPBE": 0.02, "range": "0.06 eV, of values near zero (0.02 eV without RPBE)", "signs": "too near zero to tell"}, "in_rev-vdW-DF2": {"bonded": "it lies clear of the slab", "bonded_on_the_clean_face": "no bond to the slab", "bonds_to_the_slab_Å": "none, and the nearest contact is 3.17 Å", "own_bonds_Å": {"Cl1–H2": 1.3}, "bader_charge_e": 0.0, "bader_charges_e": {"Cl1": -0.31, "H2": 0.32}, "work_function_eV": {"the_layer_alone": 6.2, "with_it": 6.36}, "wavenumbers_cm-1": "30 45 70 193 369 2736", "to_the_nearest_spectators_Å": ["H2–O(l) 2.12", "H2–O(l) 2.71", "Cl1–O(l) 3.44"], "structure_Å": "Cl1 0.00 0.00 2.58; H2 -0.11 -1.14 1.97; O(l) -1.07 -2.23 0.43; O(l) 1.90 -2.41 0.67; O(l) 1.72 -0.01 -0.39"}, "notes_on_the_results": {"doubts": ["HCl*, with the layer, moves an atom of the slab by about 1.64 Å, so it doesn't simply lie on the face as that was cut."]}, "run_times": ["a search for a fragment's layers with the learned potential PET-MAD (105 atoms): 2,355 s on 16 vCPUs (AMD EPYC).", "anneals by molecular dynamics, and relaxations with a learned potential, and not DFT (102 atoms): 101 s on one shared H100.", "relaxations with a learned potential, and not DFT, 2 runs (102 to 104 atoms): 1 to 2 s each on one shared H100.", "rev-vdW-DF2 relaxation of a slab in our DFT code, 8 runs (102 to 104 atoms): 59 to 466 s each on 16 vCPUs (AMD EPYC, Intel Xeon).", "rev-vdW-DF2 single point on a slab in our DFT code, with a search for lower electronic states, 3 runs (102 to 104 atoms): 22 to 282 s each on 16 vCPUs (AMD EPYC).", "a search for a fragment's poses with the learned potential PET-MAD (86 atoms): 168 s on 16 vCPUs (AMD EPYC).", "a search for a fragment's poses among spectators with the learned potential PET-MAD (104 atoms): 547 s on 16 vCPUs (Intel Xeon).", "r²SCAN+rVV10 single point on a slab in our DFT code, with a search for lower electronic states, 2 runs (102 to 104 atoms): 103 to 142 s each on 16 vCPUs (AMD EPYC).", "optB88-vdW single point on a slab in our DFT code, with a search for lower electronic states, 2 runs (102 to 104 atoms): 37 to 78 s each on 16 vCPUs (AMD EPYC, Intel Xeon).", "RPBE single point on a slab in our DFT code, with a search for lower electronic states, 2 runs (102 to 104 atoms): 32 to 108 s each on 16 vCPUs (AMD EPYC, Intel Xeon).", "rev-vdW-DF2 force constants of an adsorbate by finite differences in our DFT code (104 atoms): 281 s on 16 vCPUs (Intel Xeon)."]}